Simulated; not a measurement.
{"formula": "GeSiON2", "space_group": "P2_1", "property": "refractive index and optical absorption", "method": {"name": "r²SCAN by independent particles, moved to HSE06's gap, without excitons, local fields, phonons or spin–orbit coupling", "program": "dft", "known_error": "In our tests on 54 crystals with direct gaps over 1.2 eV, it missed the refractive index measured below the gap by 3% on average, while Abbe numbers were about a quarter too high, and absorption near the edge was often only half the measured."}, "notes": ["The remaining notes are on the crystal's structure and ground state.", "The gap in r²SCAN is typically 20 to 30% too narrow, by our tests."], "values": {"refractive_index_at_long_wavelengths": 1.82, "electronic_permittivity": 3.3, "refractive_index_at_589_nm": 1.84, "refractive_index_at_589_nm_by_polarisation": {"at 28° from c": 1.79, "at 55° from a": 1.86, "along b": 1.88}, "birefringence_at_long_wavelengths": 0.083, "birefringence_at_589_nm": 0.087, "abbe_number": 51, "onset_of_direct_absorption_at_1_per_μm_eV": 6.25, "onset_above_band_gap_eV": 0.75, "onset_of_direct_absorption_at_10_per_μm_eV": 6.94, "direct_absorption_at_589_nm_per_μm": 0, "efficiency_of_an_ideal_solar_cell_0.5_μm_thick_by_direct_absorption_percent": 0.0}, "structure": {"cell": {"a": 5.355, "b": 4.981, "c": 5.374, "beta": 116.65}, "sites": [["Ge", "2a", 0.0245, 0, 0.177], ["Si", "2a", 0.3326, 0.4985, 0.4774], ["O", "2a", 0.2353, 0.4326, 0.7171], ["N", "2a", 0.0929, 0.3566, 0.1696], ["N", "2a", 0.3498, 0.8371, 0.4203]], "relaxed_in": "r²SCAN", "starting_structure": "a calculated one from the Materials Project"}, "ground_state": {"method": "r²SCAN", "program": "dft", "energy_above_hull_meV_per_atom": 50, "magnetic_order": "none"}, "notes_on_the_results": {"notes": ["Every transition is moved up by 1.05 eV, which makes the least direct gap 5.53 eV, as in HSE06. The band gap in HSE06 is 5.50 eV, and without phonons nothing is absorbed between the two.", "The transition across r²SCAN's least direct gap, at Γ, is weak: its Kane energy 2|p|²/m is 0.47 eV, as a mean over polarisations. The first transition at that point whose mean Kane energy is 1 eV or more lies 0.81 eV higher.", "Direct absorption that is under 1 per μm, but can still matter in a thick piece, begins at the least direct gap of 5.53 eV.", "Some polarisation reaches 1 per μm at 5.67 eV, and at 6.68 eV all of them do, a spread of 1.01 eV. The first polarisation lies along b and the last at 26° from c, 90° apart.", "Up to 13 eV, the mean ε₂, smoothed, has peaks of 5.2 at 9.2 eV and 5.0 at 11.8 eV.", "The onsets share the error of HSE06's gap. In our tests on crystals other than halides to which it gave 4 to 6 eV, HSE06 missed 14 measured band gaps by 0.4 eV on average, nearly always too narrow, and 28 edges of absorption by as much, either way."]}, "run_times": {"this_property": ["HSE06 single point with band energies (10 atoms, 48 k-points, bands at 5 k-points): 20 s on 16 vCPUs (AMD EPYC).", "r²SCAN single point with independent-particle optics, 2 runs (10 atoms, 120 k-points): 16 s (1 k-point for the optics, 18 empty bands) and 1.9 min (29 empty bands) on 4 vCPUs (AMD EPYC).", "Together these used 14 vCPU-minutes."]}}